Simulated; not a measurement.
{"formula": "C15H14O4", "space_group": "P-1", "property": "relaxed structure and formation energy", "method": {"name": "r²SCAN+rVV10", "program": "dft", "known_error": "On molecular and organic crystals with hydrogen in our tests, none with a Hubbard U, it put 14 formation energies 0.1 eV per atom below their measured enthalpies, and made volumes 5% too small, on average. Its competing phases and elements may have used any of our builds. Put on one zero, their energies agreed within 0.13 meV per atom in nine of ten, but about one magnetic run in fifty ended in another state."}, "notes": ["DFT took every step of the relaxation. No distortion of lower symmetry was looked for, except any that an order of spins or orbitals brings, so the crystal may be unstable against one.", "The hull is built from a list of measured and predicted phases of these elements, in the same method. Most of those were relaxed by a learned potential and then loosely by DFT, which in a few left the potential's cell as it was.", "The formation energy leaves out zero-point energy, which matters with so much hydrogen.", "The cohesive energy is relative to free atoms, and not to free molecules.", "An organic compound can lie far above the hull and still keep, since its bonds change only over high barriers.", "The groups are judged by their atoms' distances, and leave out bonds to metals.", "A label such as C1 counts that element's sites, in the structure's order.", "The formation energy is relative to graphite, H₂ molecules and O₂ molecules.", "Our list of phases has no other structure of this formula, so none was compared.", "In a crystal of molecules, the gap in r²SCAN+rVV10 was typically 35 to 45% narrower than by G₀W₀ in our tests."], "values": {"formation_energy_eV_per_atom": -0.283, "energy_above_hull_meV_per_atom": 164, "cohesive_energy_eV_per_atom": 5.12, "band_gap_eV": 3.28, "gap_is_direct": false, "least_direct_gap_eV": 3.3, "density_g_per_cm3": 1.39, "volume_Å3_per_atom": 9.35, "magnetic_order": "none", "covalent_groups_of_non_metals_per_formula_unit": {"C15H12O3": 1, "H2O": 1}, "dimensions_of_bonding": 0, "is_polar": false, "nearest_neighbours_Å": {"H–O": 0.98, "C–H": 1.08, "C–O": 1.23, "C–C": 1.38}, "neighbours": {"C1, C2, C11 and C12": "3 C at 1.39 to 1.49 Å", "C3, C4, C5, C6, C9, C10, C14 and C15": "1 H at 1.08 to 1.09 Å and 2 C at 1.38 to 1.40 Å (C–C–C 120 to 121°)", "C7": "2 O at 1.23 and 1.31 Å (124° apart) and 1 C at 1.48 Å", "C8": "1 O at 1.23 Å and 2 C at 1.47 and 1.49 Å", "C13": "3 H at 1.09 Å and 1 C at 1.49 Å", "H1, H2, H3, H4, H6, H7, H9, H10, H11, H13 and H14": "1 C at 1.08 to 1.09 Å", "H5": "1 O at 1.02 Å, facing 1 O at 1.52 Å (O–H···O 171°)", "H8 and H12": "1 O at 0.98 Å, facing 1 O at 1.76 to 1.77 Å (O–H···O 167 to 169°)", "O1": "1 H at 1.02 Å and 1 C at 1.31 Å", "O2 and O3": "1 C at 1.23 Å", "O4": "2 H at 0.98 Å (108° apart)"}, "lowest_mixture_of_other_formulas": [{"formula": "C", "share_of_atoms": 0.409}, {"formula": "H2O", "space_group": "R-3", "share_of_atoms": 0.364, "formation_energy_eV_per_atom": -1.067, "structure_is_from": "the Materials Project"}, {"formula": "CH4", "space_group": "I-43m", "share_of_atoms": 0.227, "formation_energy_eV_per_atom": -0.258, "structure_is_from": "the Materials Project"}], "energy_above_that_mixture_meV_per_atom": 164}, "structure": {"cell": {"a": 7.2, "b": 8.595, "c": 10.429, "alpha": 80.19, "beta": 76.31, "gamma": 85.64}, "sites": [["C", "2i", 0.024, 0.3378, 0.1606], ["C", "2i", 0.0527, 0.4635, 0.2229], ["C", "2i", 0.0799, 0.4097, 0.7705], ["C", "2i", 0.1393, 0.6607, 0.8898], ["C", "2i", 0.1269, 0.2277, 0.4536], ["C", "2i", 0.1663, 0.1162, 0.5575], ["C", "2i", 0.1771, 0.2147, 0.131], ["C", "2i", 0.2169, 0.4729, 0.2852], ["C", "2i", 0.2412, 0.4085, 0.8218], ["C", "2i", 0.272, 0.5351, 0.8803], ["C", "2i", 0.2553, 0.3471, 0.3918], ["C", "2i", 0.3336, 0.1207, 0.6031], ["C", "2i", 0.3698, 0.0059, 0.7201], ["C", "2i", 0.423, 0.3515, 0.4365], ["C", "2i", 0.4615, 0.2397, 0.54], ["H", "2i", -0.0065, 0.2253, 0.423], ["H", "2i", 0.0563, 0.3127, 0.7229], ["H", "2i", 0.063, 0.0274, 0.6079], ["H", "2i", 0.1583, 0.7563, 0.9403], ["H", "2i", 0.2242, 0.0019, 0.0871], ["H", "2i", 0.2504, 1.0103, 0.8068], ["H", "2i", 0.3438, 0.3096, 0.8152], ["H", "2i", 0.3346, 0.7601, 0.129], ["H", "2i", 0.3984, 0.5357, 0.9195], ["H", "2i", 0.5005, 0.0303, 0.7473], ["H", "2i", 0.4096, 0.7536, 0.4245], ["H", "2i", 0.4639, 0.8395, -0.008], ["H", "2i", 0.3823, 0.8847, 0.6994], ["H", "2i", 0.4784, 0.5557, 0.6111], ["O", "2i", 0.116, 0.0841, 0.1081], ["O", "2i", 0.3099, 0.5937, 0.2545], ["O", "2i", 0.3456, 0.2381, 0.1244], ["O", "2i", 0.3636, 0.8605, 0.0692]], "relaxed_in": "r²SCAN+rVV10", "before_relaxation": {"source": "a measured one from the Crystallography Open Database", "space_group": "P-1", "cell": {"a": 7.541, "b": 8.748, "c": 10.728, "alpha": 79.96, "beta": 77.83, "gamma": 85.63}, "sites": [["C", "2i", 0.0391, 0.3326, 0.1566], ["C", "2i", 0.0626, 0.453, 0.2224], ["C", "2i", 0.0716, 0.4287, 0.764], ["C", "2i", 0.1169, 0.6689, 0.8904], ["C", "2i", 0.1346, 0.2306, 0.4517], ["C", "2i", 0.1713, 0.1227, 0.555], ["C", "2i", 0.1881, 0.2129, 0.1288], ["C", "2i", 0.2224, 0.4632, 0.2816], ["C", "2i", 0.2265, 0.4317, 0.8127], ["C", "2i", 0.25, 0.5499, 0.875], ["C", "2i", 0.2585, 0.3428, 0.3915], ["C", "2i", 0.3286, 0.1244, 0.6], ["C", "2i", 0.3654, 0.0097, 0.7145], ["C", "2i", 0.4163, 0.3448, 0.4351], ["C", "2i", 0.4516, 0.2367, 0.5386], ["H", "2i", 0.0271, 0.2276, 0.4229], ["H", "2i", 0.0566, 0.3476, 0.722], ["H", "2i", 0.0876, 0.0475, 0.5947], ["H", "2i", 0.1338, 0.7494, 0.9325], ["H", "2i", 0.217, 0.0218, 0.0961], ["H", "2i", 0.2658, 0.9419, 0.7457], ["H", "2i", 0.3156, 0.3526, 0.803], ["H", "2i", 0.3245, 0.7675, 0.0583], ["H", "2i", 0.355, 0.5511, 0.9072], ["H", "2i", 0.3792, 0.0646, 0.7818], ["H", "2i", 0.4408, 0.7604, 0.4328], ["H", "2i", 0.4748, 0.8632, 0.0625], ["H", "2i", 0.4749, 0.9495, 0.6892], ["H", "2i", 0.4995, 0.5806, 0.6052], ["O", "2i", 0.1304, 0.0831, 0.1112], ["O", "2i", 0.3154, 0.5779, 0.2474], ["O", "2i", 0.3457, 0.2365, 0.1235], ["O", "2i", 0.3621, 0.8531, 0.0679]]}}, "measured": ["The calculation began from the structure of COD 2218149 (Song et al., Acta Crystallographica E, 2008, doi:10.1107/S1600536808010581)."], "notes_on_the_results": {"notes": ["Its volume ends 9% smaller than in the measured structure from which it began. The calculation leaves out thermal and zero-point expansion.", "The strongest bonds, judged by their lengths, form separate C₁₅H₁₂O₃ and H₂O groups, and the shortest contact between those is H–O at 1.52 Å. Between atoms other than H it is O–O at 2.54 Å.", "No moments survive from a start with parallel spins.", "The band gap is indirect, from the zone-boundary point k = (0.5, 0.5, 0.5) to Γ. The least direct gap lies at Γ. Here k is in the reciprocal axes of the conventional cell."]}, "run_times": {"relaxation_and_ground_state": ["The learned potential PET-MAD, first guess at the structure, which DFT may not use (66 atoms): 78 s on 4 vCPUs (AMD EPYC).", "r²SCAN+rVV10 single point, 2 runs (66 atoms, 18 k-points, spin-polarised): 8 to 16 s each on 16 vCPUs (AMD EPYC).", "r²SCAN+rVV10 relaxation, 6 runs (66 atoms): from 9 s (18 k-points, 2 steps) to 56 s (18 k-points, 17 steps) on 16 vCPUs, summing to 3.7 min.", "r²SCAN+rVV10 single point with band energies, 2 runs (66 atoms, 18 k-points): 12 s (bands at 44 k-points) and 22 s (bands at 81 k-points) on 16 vCPUs (AMD EPYC).", "Together these used 80 vCPU-minutes."]}}